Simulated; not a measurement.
{"formula": "Ca5Ir3O12", "space_group": "P-62m", "property": "core-level shift in X-ray photoemission", "of": {"line": "Ca 2p", "reference": "calcium, in space group 225"}, "method": {"name": "r²SCAN without spin–orbit coupling, with a core electron lifted to the Fermi level on one atom in a supercell of 60 atoms, and the valence electrons relaxed (ΔSCF). Our own script subtracts the reference crystal's result", "program": "VASP 6.6.1 (and our DFT code for the ground state's spin–orbit coupling)", "known_error": "Our only tests on magnets were ten lines of Fe, Co, Ni, NiO, Co₃Sn₂S₂, CuBi₂O₄ and VN (to which r²SCAN gives moments), of which divalent Cu's lay 1.5 eV below the measured one, and the others from 0.7 below to 0.4 above, while in ionic oxides without moments most lines were about 1 eV too high."}, "notes": ["A positive shift is a higher binding energy than the reference's. The initial-state part is from the level's depth in the ground state, and the screening part is positive where the hole is screened less well than in the reference. Satellites, vibrations and surfaces are left out.", "The level's depth is from the crystal's own cell, and the screening part from two runs of the supercell with the same settings, with the hole and without. There the hole's atom is a species of its own, and the others may have softer PAW files.", "The reference was calculated at its measured structure.", "The remaining notes are on the crystal's structure and ground state.", "Without a U, r²SCAN can turn an insulating oxide or halide with moments into a metal.", "The magnetic orders were compared without spin–orbit coupling, which is strong on Ir, and can change which is lowest.", "r²SCAN can give a metal moments that are too large, or that the real one lacks, and can choose the wrong order."], "caution": "Some of these results are doubtful; see the notes after them.", "values": {"binding_energy_shift_eV": null, "counted_from": "the Fermi level", "reference_counted_from": "the Fermi level"}, "structure": {"cell": {"a": 9.393, "c": 3.205}, "sites": [["Ca", "2c", "1/3", "2/3", 0], ["Ca", "3f", 0.285, 0, 0], ["Ir", "3g", 0.6683, 0, 0.5], ["O", "3f", 0.5381, 0, 0], ["O", "3f", 0.8018, 0, 0], ["O", "6k", 0.2058, 0.4452, 0.5]], "relaxed_in": "r²SCAN", "starting_structure": "a calculated one from the Open Quantum Materials Database"}, "ground_state": {"method": "r²SCAN", "program": "Our DFT code, and our DFT code for spin–orbit coupling, in r²SCAN's locally collinear form", "energy_above_hull_meV_per_atom": 0, "magnetic_order": "ferrimagnetic", "kind_of_order_is_decided_in_this_method": false}, "notes_on_the_results": {"notes": ["Without any hole, VASP's electrons ended with other moments or a much narrower gap, and so not in the crystal's own state. These numbers are that other state's, and aren't counted as this crystal's values.", "These are the figures that aren't counted. Ca1: 344.81 eV, which is 1.39 lower than in calcium: −3.17 from the level's depth in the ground state, and +1.78 from the screening of the hole. Ca2: 344.65 eV, which is 1.55 lower than in calcium: −3.36 from the level's depth in the ground state, and +1.81 from the screening of the hole.", "The spins were started in the crystal's ferrimagnetic order. The reference, calcium, is calculated with no moments allowed, so any shift includes what the moments themselves do.", "The remaining notes are on the crystal's structure and ground state.", "The magnetic order is undecided, since the lowest states are too close to rank with confidence.", "With spin–orbit coupling, Ir's spin density can point many ways within each atom, and r²SCAN has no unique form for that. The run with it takes the locally collinear form, which follows the spin's direction at each point. The gap and Ir's spin can depend strongly on that choice, and on the code. The projected form, which is our DFT code's default and takes only the spin along one axis, tends to give narrower gaps, and the multicollinear form wider ones. None is known to be the most accurate."]}, "run_times": {"this_property": ["VASP, r²SCAN ground state with its core levels, 2 runs: 11 s (1 atom, 17×17×17 k-mesh) and 16 min (20 atoms, 405 k-points, spin-polarised) on 16 vCPUs.", "VASP, r²SCAN ΔSCF core-level binding energy from a ground state and a core-hole run, 3 runs: from 15 min (27 atoms, 3×3×3 k-mesh) to 2.5 h (60 atoms, 4×4×4 k-mesh, spin-polarised) on 16 vCPUs (AMD EPYC), summing to 4.0 h.", "Together these used 68 vCPU-hours.", "Its runs, timed or not, include those on its reference."]}}